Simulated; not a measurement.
{"formula": "Rb3Cu3P2", "space_group": "R-3m", "property": "effective masses", "method": {"name": "r²SCAN+rVV10 without spin–orbit coupling or phonons, as the bare bands' conductivity masses, averaged over each edge's carriers at 300 K", "program": "The DFT code and BoltzTraP2 26.3.1", "known_error": "In our tests against HSE06 with spin–orbit coupling, r²SCAN's mean masses were 8% off for the electrons of 12 semiconductors and 13% off for the holes of nine, which were mostly too light."}, "notes": ["A carrier's mass is the harmonic mean over directions.", "The distance to the next band is the least at one k-point, among the states within 0.1 eV of the edge.", "Coordinates of k are in the reciprocal axes of the conventional cell.", "The remaining notes are on the crystal's structure and ground state.", "The gap in r²SCAN+rVV10 is typically 20 to 30% too narrow, by our tests."], "values": {"electron_mass_mₑ": 0.45, "electron_masses_by_direction_mₑ": {"in the ab plane": 0.43, "along c": 0.49}, "electron_density_of_states_mass_mₑ": 0.98, "effective_density_of_conduction_states_at_300_K_per_cm3": 2.4e+19, "conduction_bottom_at": "zone-boundary point k = (0, 0.5, 1)", "distance_to_the_next_conduction_band_eV": 1.06, "hole_mass_mₑ": 1.4, "hole_masses_by_direction_mₑ": {"in the ab plane": 1.8, "along c": 0.94}, "hole_density_of_states_mass_mₑ": 3.5, "effective_density_of_valence_states_at_300_K_per_cm3": 1.6e+20, "valence_top_at": "zone-boundary point k = (0, 0.5, 1)", "distance_to_the_next_valence_band_eV": 0.13}, "structure": {"cell": {"a": 5.862, "c": 20.127}, "sites": [["Rb", "3a", 0, 0, 0], ["Rb", "6c", 0, 0, 0.4087], ["Cu", "9d", 0.5, 0, 0.5], ["P", "6c", 0, 0, 0.2388]], "relaxed_in": "r²SCAN+rVV10", "starting_structure": "a calculated one, made by putting other elements into a structure from the Materials Project or the Crystallography Open Database and relaxing it with the learned potential PET-OMat"}, "ground_state": {"method": "r²SCAN+rVV10", "program": "dft", "energy_above_hull_meV_per_atom": 0, "magnetic_order": "none"}, "run_times": {"this_property": ["r²SCAN+rVV10 single point with band energies (8 atoms, 4×4×4 k-mesh, bands at 32 k-points): 13 s on 4 vCPUs (Intel Xeon).", "r²SCAN+rVV10 single point with band energies, 5 runs (8 atoms, 4×4×4 k-mesh): from 4 s (bands at 126 k-points) to 13 s (bands at 320 k-points) on 16 vCPUs, summing to 43 s.", "BoltzTraP2, band interpolation and Boltzmann transport (8 atoms, 5 bands, 587 irreducible k-points): 14 s on 4 vCPUs (AMD EPYC).", "Together these used 13 vCPU-minutes."]}}